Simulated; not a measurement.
{"subject": "Diffusion of S in place of Ru, with one Ru vacancy, along the coincidence interface of RuAl(110) with Ta-terminated WC-type TaN(0001)", "series": ["Vacancies, alone or with a guest, diffusing along the coincidence interface of RuAl(110) with Ta-terminated WC-type TaN(0001), in which the moving element changes", "Diffusion of S in place of Ru, with one Ru vacancy, along interfaces of RuAl (CsCl type), in which the liner or cap changes"], "method": "Plane-wave PAW r²SCAN, at a cutoff of 510 eV, with no spin–orbit coupling, zero-point energy, tunnelling or entropy. The periodic cell has 284 sites and one defect, 10.3 Å from its images. Its size is fixed, as are the atoms at its second interface, 13.0 Å away through the RuAl and 11.0 Å on the other side. The perfect crystal's cell has 128 sites, and meshes that are about as dense. The perfect crystal's lowest form was also relaxed in r²SCAN in a cell of 432 sites. That changes its lowest energy by -0.22 eV in r²SCAN, and the segregation energies count from there. PBEsol and RPBE take r²SCAN's change. The perfect crystal's barriers are still the smaller cell's. A learned potential proposed the defect's forms and the hops between them, some of several atoms at once, from 4.5 Å into the RuAl, where heights are negative, to 1.0 Å beyond the interface. The guest wasn't tried on the sites of the TaN or inside that, where it may lie lower. An optimiser of ours then relaxed on r²SCAN's forces the forms that might be lowest, and the forms and saddles of the lowest routes, aiming at 0.03 eV/Å, on 3 k-points and with a Gaussian smearing of 0.25 eV. Those runs had no spin. It passed by those of the host's hops that the potential, corrected by the case's DFT results, put about 0.3 eV or more under their route's top. Hops in which atoms pass from site to site in a ring round the cell, or that take an antisite about half its width from the rest of the defect, were left out. Each relaxed hop was traced from end to end, in steps that move no atom by more than about 1 Å, so a short one may have no points but its ends and its top. No frequencies were calculated. Each energy is a single point on 18 k-points, with a search for lower electronic states, extrapolated from a smearing of 0.15 eV. There the program solves a few k-points and interpolates to the rest, and the search's trials take a coarser mesh. The other methods are such single points on r²SCAN's deciding structures, on 18 k-points, scaled to their own volume of RuAl: PBEsol (480 eV, lengths × 0.9975) and RPBE (480 eV, lengths × 1.0131). Lengths, charges and moments are r²SCAN's. A route is a chain of hops that carries S on without end, at least partly along the named direction, and its migration barrier is its highest point over that defect's lowest form. A guest and its vacancy or extra atom travel together, within about half the cell's width, so routes on which they part are left out. Of the host's atoms only Ru was sent from site to site, so forms and routes with antisites weren't sought, though any that turned up count. They could raise or lower the barrier. Each migration barrier counts from the lowest state in its own cell, so where the interface binds the mover it can have a higher one than the crystal and still carry more.", "known_errors": "In random cases without a gap, a second search, twice as hard and on another potential, changed the easiest direction's value by 0.03 eV on average (2% of the mean value), and by over 0.1 eV in 4 of 32, and the other direction's by 0.02 eV on average (1% of the mean value), and by over 0.1 eV in 3 of 32. In tests, mostly of metals' grain boundaries, a new search in a cell of about twice the area changed the easiest direction's value by 0.15 eV on average (8% of the mean value), and by over 0.1 eV in 7 of 12, and the other direction's by 0.13 eV on average (6% of the mean value), and by over 0.1 eV in 3 of 11. One ordered boundary or interface at 0 K isn't a real one, which is more disordered and has many routes. ", "lab_check": "This sort missed its lab check, of activation energies along wires' interfaces. Differences between liners or caps were off by 0.39 eV, or 128% of their measured size. Real liners and caps are often amorphous, and ours are crystals.", "clean_interface": {"method": "r²SCAN", "surface_cells_of_wire_and_partner": [6, 10], "angle_between_their_shortest_lattice_vectors_deg": 24.7, "wire_strain_percent": 0, "partner_principal_strains_percent": [1.6, -0.5], "wire_thickness_A": 13.0, "partner_thickness_A": 11.1, "wire_atoms_in_a_full_layer": 24, "wire_atoms_added_at_the_interface": 0, "wires_outer_layers": [{"atoms": 24, "spacing_from_the_partners_first_layer_A": 2.37}], "pairs_across_the_interface": {"Al-N": {"shortest_A": 3.94}, "Al-Ta": {"shortest_A": 2.65, "within_3.49_A": {"pairs_per_nm2": 17.2, "mean_A": 2.93}}, "Ru-N": {"shortest_A": 3.7}, "Ru-Ta": {"shortest_A": 2.45, "within_3.79_A": {"pairs_per_nm2": 31.8, "mean_A": 3.04}}}, "work_of_separation_J_m2": 5.07, "work_of_parting_one_layer_within_the_wire_J_m2": 4.23, "found_by": "learned potentials' searches over translations and the number of the wire's formula units, with the lowest forms relaxed in r²SCAN. The orientation and termination were chosen, and the interface was kept sharp."}, "doubts": ["Some of these results are doubtful; see the notes after them."], "in_the_perfect_crystal": [{"defect": "S in place of Ru, with one Ru vacancy", "searched": {"PET-MAD": {"starts": 22, "forms": 6, "paths": 66}, "r²SCAN": {"forms": 5, "paths": 2, "further_tops_looked_at": 7}}, "forms": [{"form": "A", "S": {"neighbours_A": {"Ru": [2.27, 2.31, 2.39, 2.4, 2.42, 2.43]}, "next_atom_beyond_those_A": 2.86, "Voronoi_volume_A3": 13.4, "from_the_nearest_Ru_site_A": 2.28, "Bader_charge_e": -0.65}, "antisites": ["Al on Ru, 3.0 Å from the empty site", "S on Al, 2.6 Å from the empty site"], "element_of_the_empty_site": "Ru", "emptiest_Ru_site_before_it_was_emptied": {"neighbours_A": {"Al": [2.58, 2.58, 2.58, 2.58, 2.58, 2.58, 2.58, 2.58], "Ru": [2.98, 2.98, 2.98, 2.98, 2.98, 2.98]}, "next_atom_beyond_those_A": 4.22, "Voronoi_volume_A3": 13.3}, "nearest_atom_to_that_site_now_A": 2.59, "S_to_that_A": 2.82, "host_atoms_well_off_their_sites": 1, "over_the_lowest_form_eV": {"r²SCAN": 0.0}}, {"form": "B", "S": {"neighbours_A": {"Ru": [2.28, 2.34, 2.34, 2.36, 2.48, 2.48]}, "next_atom_beyond_those_A": 2.82, "Voronoi_volume_A3": 13.2, "from_the_nearest_Ru_site_A": 2.34, "Bader_charge_e": -0.66}, "antisites": ["Al on Ru, 4.2 Å from the empty site", "S on Al, 2.6 Å from the empty site"], "element_of_the_empty_site": "Ru", "emptiest_Ru_site_before_it_was_emptied": {"neighbours_A": {"Al": [2.58, 2.58, 2.58, 2.58, 2.58, 2.58, 2.58, 2.58], "Ru": [2.98, 2.98, 2.98, 2.98, 2.98, 2.98]}, "next_atom_beyond_those_A": 4.22, "Voronoi_volume_A3": 13.3}, "nearest_atom_to_that_site_now_A": 0.03, "S_to_that_A": 2.84, "host_atoms_well_off_their_sites": 1, "over_the_lowest_form_eV": {"r²SCAN": 0.24}}, {"form": "C", "S": {"neighbours_A": {"Al": [2.32, 2.59, 2.59, 2.69, 2.86, 2.94, 2.95], "Ru": [2.51, 2.58, 2.59]}, "next_atom_beyond_those_A": 3.23, "Voronoi_volume_A3": 14.3, "from_the_nearest_Ru_site_A": 0.6, "Bader_charge_e": -1.22}, "emptiest_Ru_site_before_it_was_emptied": {"neighbours_A": {"Al": [2.58, 2.58, 2.58, 2.58, 2.58, 2.58, 2.58, 2.58], "Ru": [2.98, 2.98, 2.98, 2.98, 2.98, 2.98]}, "next_atom_beyond_those_A": 4.22, "Voronoi_volume_A3": 13.3}, "nearest_atom_to_that_site_now_A": 2.47, "S_to_that_A": 4.32, "over_the_lowest_form_eV": {"r²SCAN": 0.98}}], "main_hops": [{"hop": 1, "between_forms": ["B", "C"], "atoms_that_move_A": [["S", 2.99], ["Al", 2.57]], "S_at_the_top": {"neighbours_A": {"Ru": [2.31, 2.43, 2.43], "Al": [2.35, 2.57, 2.58, 2.68]}, "next_atom_beyond_those_A": 3.14, "Voronoi_volume_A3": 14.7, "Bader_charge_e": -1.11}, "top_over_its_two_ends_eV": {"r²SCAN": [1.44, 0.71]}, "top_over_the_lowest_form_eV": {"r²SCAN": 1.68}}, {"hop": 2, "between_forms": ["A", "A"], "atoms_that_move_A": [["Al", 3.36]], "Al_at_the_top": {"neighbours_A": {"S": [2.31], "Al": [2.47, 2.47, 2.65], "Ru": [2.89, 2.9, 2.9, 2.9]}, "next_atom_beyond_those_A": 3.53, "Voronoi_volume_A3": 18.1, "Bader_charge_e": 0.52, "moment_muB": 0.01}, "top_over_its_two_ends_eV": {"r²SCAN": [2.17, 2.17]}, "top_over_the_lowest_form_eV": {"r²SCAN": 2.17}}], "lowest_route_in_any_direction": {"hops_in_a_repeat": 9, "repeat_A": 2.99, "highest_hop": 2, "migration_barrier_eV": {"r²SCAN": 2.17, "PBEsol": 2.06, "RPBE": 1.96}}}], "at_the_interface": [{"defect": "S in place of Ru, with one Ru vacancy", "searched": {"PET-MAD": {"starts": 208, "forms": 192, "paths": 419}, "r²SCAN": {"forms": 17, "paths": 12, "further_tops_looked_at": 9}}, "forms": [{"form": "A", "S": {"height_A": -0.47, "neighbours_A": {"Al": [2.35, 2.64], "Ta": [2.4, 2.41, 2.48]}, "next_atom_beyond_those_A": 2.95, "Voronoi_volume_A3": 17.4, "from_the_nearest_Ru_site_A": 1.13, "Bader_charge_e": -1.52}, "emptiest_Ru_site_before_it_was_emptied": {"height_A": -1.02, "neighbours_A": {"Al": [2.57, 2.59, 2.68, 2.69, 2.69, 2.81], "Ta": [2.61, 2.7], "Ru": [2.83, 2.87, 3.12, 3.22]}, "next_atom_beyond_those_A": 3.23, "Voronoi_volume_A3": 14.7}, "nearest_atom_to_that_site_now_A": 2.03, "S_to_that_A": 2.03, "over_the_lowest_form_eV": {"r²SCAN": 0.0}}, {"form": "B", "S": {"height_A": -0.59, "neighbours_A": {"Al": [2.4, 2.53], "Ta": [2.43, 2.51, 2.55], "Ru": [2.58]}, "next_atom_beyond_those_A": 2.9, "Voronoi_volume_A3": 15.3, "from_the_nearest_Ru_site_A": 0.92, "Bader_charge_e": -1.55}, "emptiest_Ru_site_before_it_was_emptied": {"height_A": -1.1, "neighbours_A": {"Ta": [2.45], "Al": [2.55, 2.57, 2.61, 2.63, 2.65, 2.76], "Ru": [2.83, 2.98]}, "next_atom_beyond_those_A": 3.13, "Voronoi_volume_A3": 14.7}, "nearest_atom_to_that_site_now_A": 2.31, "S_to_that_A": 4.22, "over_the_lowest_form_eV": {"r²SCAN": 1.48}}, {"form": "C", "S": {"height_A": -0.59, "neighbours_A": {"Ta": [2.37, 2.47], "Ru": [2.37], "Al": [2.39]}, "next_atom_beyond_those_A": 2.82, "Voronoi_volume_A3": 15.5, "from_the_nearest_Ru_site_A": 0.9, "Bader_charge_e": -1.31}, "emptiest_Ru_site_before_it_was_emptied": {"height_A": -0.97, "neighbours_A": {"Al": [2.51, 2.56, 2.59, 2.61, 2.7, 2.78], "Ta": [2.65, 2.66]}, "next_atom_beyond_those_A": 3.11, "Voronoi_volume_A3": 14.7}, "nearest_atom_to_that_site_now_A": 1.85, "S_to_that_A": 3.59, "over_the_lowest_form_eV": {"r²SCAN": 1.57}}], "main_hops": [{"hop": 1, "between_forms": ["B", "C"], "atoms_that_move_A": [["S", 3.79], ["Al", 0.83]], "S_at_the_top": {"height_A": -1.16, "neighbours_A": {"Al": [2.14, 2.14], "Ru": [2.21], "Ta": [2.39]}, "next_atom_beyond_those_A": 3.22, "Voronoi_volume_A3": 17.3, "Bader_charge_e": -1.5}, "top_over_its_two_ends_eV": {"r²SCAN": [2.11, 2.02]}, "top_over_the_lowest_form_eV": {"r²SCAN": 3.59}}], "lowest_route_along_[001]": {"hops_in_a_repeat": 12, "repeat_A": {"[001]": 2.98, "[1-10]": 4.22}, "highest_hop": 1, "migration_barrier_eV": {"r²SCAN": 3.59, "PBEsol": 3.55, "RPBE": 3.31}}, "lowest_route_along_[1-10]": {"hops_in_a_repeat": 12, "repeat_A": {"[001]": 2.98, "[1-10]": 4.22}, "highest_hop": 1, "migration_barrier_eV": {"r²SCAN": 3.59, "PBEsol": 3.55, "RPBE": 3.31}}}], "result": {"in the perfect crystal": {"migration_barrier_eV": {"r²SCAN": 2.17, "PBEsol": 2.06, "RPBE": 1.96}}, "along [001]": {"migration_barrier_eV": {"r²SCAN": 3.59, "PBEsol": 3.55, "RPBE": 3.31}}, "along [1-10]": {"migration_barrier_eV": {"r²SCAN": 3.59, "PBEsol": 3.55, "RPBE": 3.31}}, "segregation_energy_eV_negative_if_bound": {"r²SCAN": -0.82, "PBEsol": -0.92, "RPBE": -1.01}, "easiest_top_over_the_lowest_state_in_the_perfect_crystal_eV": {"r²SCAN": 2.77, "PBEsol": 2.63, "RPBE": 2.3}, "easiest_direction_less_the_perfect_crystal_eV": {"r²SCAN": 1.42, "PBEsol": 1.49, "RPBE": 1.35}, "agreement": "The methods agree on the sign. In r²SCAN, PBEsol and RPBE the migration barrier is higher along the interface. They span 0.14 eV, or 9% of the largest.", "with_the_segregation_energy_counted": {"about": "That difference plus the segregation energy is the change in the activation energy of the flux that this defect carries, while it's dilute and in equilibrium with the perfect crystal. A strongly bound one soon fills its sites, and then gains less. Another defect may carry more.", "easiest_direction_less_the_perfect_crystal_eV": {"r²SCAN": 0.6, "PBEsol": 0.57, "RPBE": 0.34}, "agreement": "The methods agree on the sign. In r²SCAN, PBEsol and RPBE that flux has a higher activation energy along the interface. They span 0.26 eV, or 43% of the largest."}, "log10_rates": {"about": "The common logarithm of (kT/h) exp(−E/kT), per second, with that migration barrier as E. The prefactor is assumed, and entropies and correlation are left out, so it may be off by a few powers of ten. It's for a defect that is already there.", "at_100_C": {"easiest direction": {"r²SCAN": -35.6, "PBEsol": -35.1, "RPBE": -31.8, "spread": 3.8}, "perfect crystal": {"r²SCAN": -16.4, "PBEsol": -14.9, "RPBE": -13.6, "spread": 2.8}}, "at_400_C": {"easiest direction": {"r²SCAN": -13.7, "PBEsol": -13.4, "RPBE": -11.6, "spread": 2.1}, "perfect crystal": {"r²SCAN": -3.1, "PBEsol": -2.3, "RPBE": -1.5, "spread": 1.6}}}}, "structures": {"of": "S in place of Ru, with one Ru vacancy, at the interface, relaxed in r²SCAN", "cell_A": [[5.9655, 8.4365, 0.0], [-11.931, 8.4365, 0.0], [0.6049, -0.4314, 24.0188]], "interface_at_z_A": 12.01, "symbols": "Al Al Al Al Al Al N N N N N N N N N N Ta Ta Ta Ta Ta Ta Ta Ta Ta Ta Al Al Al Al Al Al N N N N N N N N N N Ta Ta Ta Ta Ta Ta Ta Ta Ta Ta Ru Ru Ru Ru Ru Ru Ru Ru Ru Ru Ru Ru Al Al Al Al Al Al Al Al Al Al Al Al Al Al Al Al Al Al Al Al Al Al Al Al Al Al Al Al Al Al Ta Ta Ta Ta Ta Ta Ta Ta Ta Ta N N N N N N N N N N Ta Ta Ta Ta Ta Ta Ta Ta Ta Ta N N N N N N N N N N Ta Ta Ta Ta Ta Ta Ta Ta Ta Ta Al Al Al Al Al Al Al Al Al Al Al Al Al Al Al Al Al Al Al Al Al Al Al Al Al Al Al Al Al Al Ta Ta Ta Ta Ta Ta Ta Ta Ta Ta N N N N N N N N N N Ta Ta Ta Ta Ta Ta Ta Ta Ta Ta N N N N N N N N N N Ta Ta Ta Ta Ta Ta Ta Ta Ta Ta Ru Ru Ru Ru Ru Ru Ru Ru Ru Ru Ru Ru Ru Ru Ru Ru Ru Ru Ru Ru Ru Ru Ru Ru Ru Ru Ru Ru Ru Ru Ru Ru Ru Ru Ru Ru Ru Ru Ru Ru Ru Ru Ru Ru Ru Ru Ru Ru Ru Ru Ru Ru Ru Ru Ru Ru Ru Ru S", "lowest_form_A": [[-7.83, 10.12, 0.5], [-4.74, 5.96, 0.29], [-7.87, 5.76, 0.23], [-1.65, 6.1, 0.28], [1.2, 1.73, 0.28], [-1.74, 1.77, 0.51], [2.99, 4.18, 20.41], [0.58, 5.85, 20.42], [-1.83, 7.57, 20.38], [-7.12, 5.09, 20.33], [-9.5, 6.76, 20.38], [0.29, 2.91, 20.41], [-2.12, 4.57, 20.39], [-4.45, 6.33, 20.36], [-6.8, 8.03, 20.37], [-9.22, 9.69, 20.4], [2.0, 2.8, 21.87], [-0.46, 4.38, 21.86], [-2.8, 6.12, 21.86], [-5.07, 7.92, 21.83], [-7.5, 9.58, 21.88], [-0.7, 1.5, 21.91], [-3.19, 3.16, 21.86], [-5.48, 4.96, 21.84], [-7.74, 6.66, 21.81], [-10.17, 8.26, 21.85], [-4.85, 14.34, 0.5], [-1.76, 10.18, 0.29], [-4.89, 9.98, 0.23], [1.33, 10.32, 0.28], [4.18, 5.95, 0.28], [1.24, 5.99, 0.51], [5.98, 8.4, 20.41], [3.56, 10.07, 20.42], [1.15, 11.79, 20.38], [-4.14, 9.3, 20.33], [-6.51, 10.98, 20.38], [3.27, 7.13, 20.41], [0.86, 8.79, 20.39], [-1.47, 10.55, 20.36], [-3.82, 12.25, 20.37], [-6.24, 13.91, 20.4], [4.99, 7.02, 21.87], [2.52, 8.59, 21.86], [0.18, 10.34, 21.86], [-2.09, 12.14, 21.83], [-4.52, 13.8, 21.88], [2.28, 5.71, 21.91], [-0.21, 7.38, 21.86], [-2.5, 9.18, 21.84], [-4.76, 10.88, 21.81], [-7.19, 12.48, 21.85], [-9.37, 7.98, 0.03], [-2.6, 7.62, 24.01], [-6.54, 7.94, 0.08], [-3.02, 3.96, 0.14], [2.67, 3.87, 0.05], [-0.2, 3.88, 0.05], [-6.39, 12.2, 0.03], [0.38, 11.84, 24.01], [-3.55, 12.16, 0.08], [-0.04, 8.18, 0.14], [5.66, 8.09, 0.05], [2.78, 8.1, 0.05], [-10.74, 8.03, 2.33], [-4.76, 8.04, 2.26], [-7.8, 8.05, 2.36], [-4.72, 3.9, 2.28], [1.23, 3.9, 2.36], [-1.7, 3.88, 2.38], [1.22, 1.77, 4.54], [-7.72, 5.97, 4.45], [-7.73, 10.18, 4.46], [-4.73, 5.98, 4.42], [-1.74, 1.78, 4.51], [-1.75, 6.0, 4.49], [1.23, 3.89, 6.58], [-7.72, 8.09, 6.47], [-10.68, 8.11, 6.57], [-4.72, 8.1, 6.48], [-1.73, 3.9, 6.59], [-4.72, 3.88, 6.5], [-1.71, 1.82, 8.77], [-7.69, 10.26, 8.69], [1.31, 1.8, 8.67], [-7.67, 5.98, 8.67], [-1.74, 5.98, 8.72], [-4.73, 6.01, 8.6], [-1.76, 3.97, 10.74], [-10.64, 8.16, 10.53], [1.39, 4.03, 10.77], [-7.66, 8.06, 10.74], [-4.77, 3.67, 10.74], [-4.77, 8.22, 10.44], [1.91, 2.68, 13.21], [-0.45, 4.41, 13.19], [-2.72, 6.16, 13.21], [-5.18, 7.89, 13.17], [-7.55, 9.53, 13.18], [-0.8, 1.46, 13.21], [-3.09, 3.21, 13.24], [-5.49, 4.88, 13.28], [-7.88, 6.54, 13.19], [-10.27, 8.25, 13.16], [2.95, 4.16, 14.65], [0.54, 5.86, 14.67], [-4.76, 3.36, 14.71], [-7.17, 5.04, 14.69], [-6.57, 10.92, 14.64], [0.24, 2.87, 14.68], [-2.09, 4.61, 14.69], [-4.47, 6.31, 14.65], [-6.86, 8.0, 14.65], [-9.27, 9.66, 14.65], [1.97, 2.77, 16.09], [-0.42, 4.45, 16.1], [-2.78, 6.16, 16.08], [-5.17, 7.86, 16.06], [-7.56, 9.54, 16.07], [-0.72, 1.49, 16.1], [-3.09, 3.2, 16.11], [-5.47, 4.91, 16.1], [-7.85, 6.59, 16.08], [-10.26, 8.26, 16.07], [2.98, 4.18, 17.53], [0.58, 5.86, 17.54], [-1.8, 7.56, 17.52], [-7.16, 5.05, 17.51], [-6.56, 10.95, 17.51], [0.28, 2.9, 17.54], [-2.1, 4.6, 17.54], [-4.47, 6.32, 17.52], [-6.85, 8.01, 17.51], [-9.25, 9.67, 17.52], [1.99, 2.78, 18.98], [-0.41, 4.46, 18.98], [-2.79, 6.16, 18.96], [-5.15, 7.88, 18.94], [-7.54, 9.56, 18.97], [-0.71, 1.5, 19.0], [-3.1, 3.19, 18.98], [-5.46, 4.91, 18.96], [-7.84, 6.61, 18.94], [-10.23, 8.28, 18.97], [-7.75, 12.25, 2.34], [-1.78, 12.26, 2.27], [-4.82, 12.27, 2.37], [-1.74, 8.12, 2.28], [4.21, 8.12, 2.36], [1.29, 8.1, 2.38], [4.2, 5.99, 4.54], [-4.74, 10.19, 4.44], [-4.74, 14.4, 4.46], [-1.75, 10.2, 4.42], [1.24, 6.0, 4.51], [1.23, 10.22, 4.5], [4.22, 8.11, 6.57], [-4.71, 12.32, 6.52], [-7.7, 12.34, 6.56], [-1.74, 12.32, 6.53], [1.24, 8.12, 6.6], [-1.72, 8.1, 6.51], [1.26, 6.04, 8.76], [-4.69, 14.47, 8.68], [4.3, 6.02, 8.67], [-4.71, 10.24, 8.65], [1.23, 10.17, 8.73], [-1.8, 10.23, 8.64], [1.24, 8.16, 10.75], [-7.66, 12.37, 10.53], [4.37, 8.26, 10.79], [-4.67, 12.3, 10.76], [-1.8, 7.93, 10.73], [-1.65, 12.47, 10.59], [4.9, 6.9, 13.21], [2.56, 8.62, 13.21], [0.27, 10.41, 13.19], [-2.21, 12.08, 13.18], [-4.59, 13.75, 13.2], [2.16, 5.68, 13.2], [-0.13, 7.46, 13.19], [-2.41, 9.16, 13.2], [-4.83, 10.82, 13.18], [-7.28, 12.46, 13.16], [5.94, 8.38, 14.66], [3.53, 10.07, 14.69], [-1.79, 7.56, 14.68], [-4.16, 9.27, 14.64], [-3.58, 15.15, 14.64], [3.23, 7.09, 14.68], [0.9, 8.82, 14.69], [-1.46, 10.52, 14.65], [-3.89, 12.22, 14.66], [-6.29, 13.88, 14.66], [4.95, 6.98, 16.09], [2.57, 8.67, 16.1], [0.2, 10.38, 16.09], [-2.19, 12.08, 16.07], [-4.58, 13.75, 16.08], [2.26, 5.71, 16.1], [-0.11, 7.41, 16.09], [-2.48, 9.12, 16.07], [-4.87, 10.81, 16.07], [-7.28, 12.48, 16.07], [5.96, 8.4, 17.54], [3.57, 10.08, 17.54], [1.19, 11.78, 17.54], [-4.17, 9.27, 17.5], [-3.58, 15.17, 17.52], [3.26, 7.12, 17.54], [0.88, 8.82, 17.54], [-1.49, 10.53, 17.51], [-3.87, 12.22, 17.51], [-6.27, 13.89, 17.53], [4.97, 7.0, 18.98], [2.57, 8.67, 18.98], [0.2, 10.37, 18.96], [-2.17, 12.09, 18.95], [-4.56, 13.78, 18.97], [2.28, 5.72, 19.0], [-0.11, 7.41, 18.97], [-2.48, 9.13, 18.95], [-4.86, 10.83, 18.94], [-7.25, 12.5, 18.96], [-9.3, 10.18, 2.39], [-6.27, 5.95, 2.28], [-6.25, 10.14, 2.33], [-3.23, 5.99, 2.31], [-0.23, 1.76, 2.41], [-0.27, 6.01, 2.38], [2.72, 3.88, 4.46], [-6.23, 8.07, 4.4], [-9.24, 8.08, 4.43], [-3.24, 8.09, 4.39], [-0.25, 3.89, 4.47], [-3.23, 3.88, 4.44], [-0.26, 1.79, 6.62], [-6.22, 10.22, 6.55], [-9.18, 10.22, 6.58], [-6.22, 5.98, 6.54], [-0.24, 6.0, 6.61], [-3.22, 5.99, 6.57], [-0.23, 3.92, 8.73], [-9.12, 8.1, 8.65], [2.74, 3.93, 8.67], [-6.25, 8.12, 8.58], [-3.27, 3.88, 8.7], [-3.21, 8.11, 8.6], [-0.12, 6.0, 11.02], [-9.1, 10.23, 11.0], [-0.02, 1.92, 10.93], [-6.24, 10.24, 10.97], [-6.31, 14.4, 2.4], [-3.28, 10.17, 2.28], [-3.27, 14.35, 2.34], [-0.24, 10.21, 2.31], [2.76, 5.98, 2.41], [2.71, 10.23, 2.38], [5.71, 8.09, 4.46], [-3.24, 12.29, 4.41], [-6.24, 12.3, 4.45], [-0.26, 12.31, 4.4], [2.73, 8.11, 4.48], [-0.25, 8.11, 4.44], [2.72, 6.01, 6.62], [-3.23, 14.42, 6.57], [-6.19, 14.44, 6.59], [-3.23, 10.22, 6.53], [2.74, 10.22, 6.61], [-0.26, 10.21, 6.57], [2.77, 8.13, 8.74], [-6.15, 12.33, 8.65], [5.73, 8.14, 8.68], [-3.22, 12.35, 8.68], [-0.27, 8.11, 8.72], [-0.19, 12.29, 8.64], [2.82, 10.23, 11.04], [-6.1, 14.45, 11.0], [2.99, 6.12, 10.93], [-3.22, 14.47, 10.99], [-0.54, 10.17, 10.89], [-3.32, 10.12, 10.98], [-4.45, 6.17, 11.54]], "top_of_the_easiest_route_A": [[-7.83, 10.12, 0.5], [-4.74, 5.96, 0.29], [-7.87, 5.76, 0.23], [-1.65, 6.1, 0.28], [1.2, 1.73, 0.28], [-1.74, 1.77, 0.51], [2.99, 4.18, 20.41], [0.58, 5.85, 20.42], [-1.83, 7.57, 20.38], [-7.12, 5.09, 20.33], [-9.5, 6.76, 20.38], [0.29, 2.91, 20.41], [-2.12, 4.57, 20.39], [-4.45, 6.33, 20.36], [-6.8, 8.03, 20.37], [-9.22, 9.69, 20.4], [2.0, 2.8, 21.87], [-0.46, 4.38, 21.86], [-2.8, 6.12, 21.86], [-5.07, 7.92, 21.83], [-7.5, 9.58, 21.88], [-0.7, 1.5, 21.91], [-3.19, 3.16, 21.86], [-5.48, 4.96, 21.84], [-7.74, 6.66, 21.81], [-10.17, 8.26, 21.85], [-4.85, 14.34, 0.5], [-1.76, 10.18, 0.29], [-4.89, 9.98, 0.23], [1.33, 10.32, 0.28], [4.18, 5.95, 0.28], [1.24, 5.99, 0.51], [5.98, 8.4, 20.41], [3.56, 10.07, 20.42], [1.15, 11.79, 20.38], [-4.14, 9.3, 20.33], [-6.51, 10.98, 20.38], [3.27, 7.13, 20.41], [0.86, 8.79, 20.39], [-1.47, 10.55, 20.36], [-3.82, 12.25, 20.37], [-6.24, 13.91, 20.4], [4.99, 7.02, 21.87], [2.52, 8.59, 21.86], [0.18, 10.34, 21.86], [-2.09, 12.14, 21.83], [-4.52, 13.8, 21.88], [2.28, 5.71, 21.91], [-0.21, 7.38, 21.86], [-2.5, 9.18, 21.84], [-4.76, 10.88, 21.81], [-7.19, 12.48, 21.85], [-9.37, 7.98, 0.03], [-2.6, 7.62, 24.01], [-6.54, 7.94, 0.08], [-3.02, 3.96, 0.14], [2.67, 3.87, 0.05], [-0.2, 3.88, 0.05], [-6.39, 12.2, 0.03], [0.38, 11.84, 24.01], [-3.55, 12.16, 0.08], [-0.04, 8.18, 0.14], [5.66, 8.09, 0.05], [2.78, 8.1, 0.05], [-10.77, 8.02, 2.33], [-4.79, 8.02, 2.27], [-7.83, 8.03, 2.36], [-4.76, 3.88, 2.28], [1.2, 3.88, 2.35], [-1.73, 3.86, 2.38], [1.17, 1.74, 4.55], [-7.78, 5.93, 4.44], [-7.78, 10.15, 4.46], [-4.81, 5.94, 4.41], [-1.8, 1.74, 4.52], [-1.81, 5.95, 4.49], [1.19, 3.84, 6.56], [-7.8, 8.05, 6.51], [-10.74, 8.07, 6.55], [-4.8, 8.04, 6.53], [-1.86, 3.84, 6.56], [-4.84, 3.82, 6.5], [-1.89, 1.77, 8.72], [-7.76, 10.2, 8.69], [1.22, 1.77, 8.71], [-7.82, 5.91, 8.67], [-1.92, 5.91, 8.66], [-4.91, 5.94, 8.61], [-2.36, 3.89, 10.78], [-10.79, 8.19, 10.58], [1.91, 4.08, 11.0], [-7.77, 8.04, 10.76], [-5.04, 3.63, 10.8], [-4.92, 8.06, 10.51], [2.0, 2.72, 13.3], [-0.37, 4.47, 13.19], [-2.71, 6.2, 13.2], [-5.11, 7.9, 13.15], [-7.51, 9.55, 13.2], [-0.68, 1.52, 13.15], [-3.12, 3.25, 13.25], [-5.38, 4.96, 13.24], [-7.78, 6.58, 13.2], [-10.19, 8.25, 13.18], [3.0, 4.19, 14.69], [0.6, 5.87, 14.71], [-4.74, 3.38, 14.72], [-7.11, 5.07, 14.66], [-6.54, 10.94, 14.64], [0.29, 2.92, 14.69], [-2.05, 4.63, 14.68], [-4.42, 6.33, 14.66], [-6.82, 8.01, 14.66], [-9.23, 9.66, 14.69], [2.0, 2.79, 16.12], [-0.38, 4.47, 16.11], [-2.75, 6.18, 16.09], [-5.13, 7.88, 16.06], [-7.53, 9.55, 16.08], [-0.68, 1.52, 16.08], [-3.05, 3.22, 16.1], [-5.44, 4.92, 16.1], [-7.83, 6.61, 16.08], [-10.23, 8.27, 16.08], [3.0, 4.2, 17.54], [0.61, 5.87, 17.55], [-1.77, 7.58, 17.53], [-7.14, 5.06, 17.51], [-6.54, 10.96, 17.52], [0.3, 2.92, 17.55], [-2.07, 4.61, 17.54], [-4.45, 6.33, 17.52], [-6.83, 8.02, 17.51], [-9.22, 9.68, 17.54], [2.0, 2.78, 18.98], [-0.4, 4.46, 18.99], [-2.78, 6.16, 18.96], [-5.14, 7.88, 18.94], [-7.53, 9.56, 18.97], [-0.7, 1.51, 19.0], [-3.08, 3.19, 18.98], [-5.45, 4.92, 18.96], [-7.83, 6.62, 18.94], [-10.22, 8.28, 18.97], [-7.78, 12.23, 2.33], [-1.81, 12.24, 2.25], [-4.85, 12.25, 2.35], [-1.77, 8.1, 2.29], [4.18, 8.09, 2.36], [1.25, 8.08, 2.39], [4.16, 5.95, 4.52], [-4.79, 10.15, 4.44], [-4.78, 14.37, 4.45], [-1.81, 10.15, 4.42], [1.18, 5.96, 4.5], [1.16, 10.17, 4.49], [4.13, 8.07, 6.56], [-4.78, 12.26, 6.45], [-7.77, 12.28, 6.54], [-1.82, 12.25, 6.51], [1.17, 8.04, 6.6], [-1.83, 8.02, 6.54], [1.24, 5.98, 8.7], [-4.76, 14.44, 8.69], [4.23, 5.96, 8.62], [-4.8, 10.11, 8.66], [1.11, 10.1, 8.73], [-1.89, 10.12, 8.65], [1.14, 7.99, 10.74], [-7.56, 12.33, 10.49], [4.34, 8.36, 10.75], [-4.76, 12.27, 10.74], [-1.91, 7.76, 10.8], [-1.91, 12.2, 10.5], [4.97, 6.98, 13.2], [2.63, 8.68, 13.18], [0.31, 10.44, 13.21], [-2.12, 12.1, 13.14], [-4.56, 13.78, 13.18], [2.26, 5.74, 13.26], [-0.08, 7.44, 13.22], [-2.35, 9.15, 13.21], [-4.8, 10.79, 13.18], [-7.26, 12.48, 13.16], [5.98, 8.42, 14.64], [3.6, 10.1, 14.64], [-1.75, 7.6, 14.69], [-4.12, 9.29, 14.64], [-3.56, 15.15, 14.66], [3.29, 7.13, 14.68], [0.93, 8.84, 14.66], [-1.43, 10.54, 14.65], [-3.84, 12.23, 14.63], [-6.26, 13.9, 14.64], [4.98, 7.01, 16.09], [2.6, 8.69, 16.09], [0.23, 10.4, 16.09], [-2.15, 12.09, 16.06], [-4.55, 13.76, 16.07], [2.3, 5.74, 16.11], [-0.08, 7.43, 16.1], [-2.45, 9.14, 16.08], [-4.84, 10.83, 16.07], [-7.24, 12.49, 16.07], [5.98, 8.41, 17.53], [3.6, 10.09, 17.54], [1.21, 11.79, 17.53], [-4.15, 9.28, 17.5], [-3.56, 15.18, 17.52], [3.29, 7.14, 17.54], [0.91, 8.83, 17.53], [-1.47, 10.54, 17.51], [-3.85, 12.23, 17.51], [-6.24, 13.9, 17.52], [4.98, 7.0, 18.98], [2.58, 8.68, 18.98], [0.21, 10.38, 18.96], [-2.16, 12.1, 18.94], [-4.55, 13.78, 18.97], [2.29, 5.73, 19.0], [-0.1, 7.41, 18.98], [-2.46, 9.14, 18.95], [-4.84, 10.83, 18.94], [-7.24, 12.5, 18.97], [-9.32, 10.16, 2.39], [-6.3, 5.93, 2.27], [-6.28, 10.12, 2.34], [-3.26, 5.97, 2.31], [-0.25, 1.73, 2.41], [-0.3, 5.99, 2.38], [2.67, 3.84, 4.45], [-6.28, 8.04, 4.42], [-9.28, 8.05, 4.43], [-3.3, 8.05, 4.4], [-0.31, 3.85, 4.47], [-3.3, 3.84, 4.43], [-0.33, 1.75, 6.65], [-6.29, 10.15, 6.56], [-9.25, 10.18, 6.6], [-6.32, 5.94, 6.54], [-0.32, 5.93, 6.61], [-3.35, 5.93, 6.55], [-0.34, 3.88, 8.64], [-9.25, 8.08, 8.68], [2.68, 3.88, 8.7], [-6.37, 8.05, 8.63], [-3.42, 3.83, 8.67], [-3.32, 7.99, 8.69], [-9.19, 10.17, 11.05], [-6.3, 10.19, 10.98], [-3.75, 5.9, 10.95], [-6.47, 5.84, 11.0], [-6.34, 14.38, 2.38], [-3.31, 10.15, 2.28], [-3.29, 14.34, 2.33], [-0.27, 10.18, 2.31], [2.73, 5.95, 2.4], [2.68, 10.2, 2.38], [5.65, 8.06, 4.46], [-3.29, 12.25, 4.39], [-6.3, 12.26, 4.43], [-0.33, 12.26, 4.39], [2.67, 8.07, 4.47], [-0.32, 8.06, 4.45], [2.67, 5.96, 6.59], [-3.3, 14.37, 6.56], [-6.25, 14.39, 6.56], [-3.31, 10.14, 6.55], [2.63, 10.17, 6.6], [-0.35, 10.13, 6.58], [2.68, 8.06, 8.76], [-6.2, 12.27, 8.58], [5.63, 8.1, 8.64], [-3.37, 12.26, 8.61], [-0.37, 7.99, 8.74], [-0.36, 12.22, 8.65], [2.57, 10.11, 11.0], [-6.14, 14.44, 10.99], [3.09, 6.18, 10.96], [-3.32, 14.43, 10.99], [-0.61, 9.98, 10.94], [-3.43, 10.06, 11.0], [-0.23, 4.07, 10.84]]}, "notes_on_the_results": {"doubts": ["For S in place of Ru, with one Ru vacancy, at the interface: its route along [001] passes a form with an atom on another element's site, and such routes weren't sought systematically.", "For S in place of Ru, with one Ru vacancy, at the interface: its route along [1-10] passes a form with an atom on another element's site, and such routes weren't sought systematically.", "For S in place of Ru, with one Ru vacancy, in the perfect crystal: its lowest form has an atom on another element's site, and might come apart. Such forms weren't sought systematically, so other cells may have one that was missed. In r²SCAN, at the relaxations' settings, it lies 0.37 eV under the lowest relaxed form with none, from which its barriers would be that much lower.", "For S in place of Ru, with one Ru vacancy, in the perfect crystal: its route in any direction passes a form with an atom on another element's site, and such routes weren't sought systematically."]}, "run_times": ["search for forms and paths on the learned potential PET-MAD, 2 runs (283 atoms): 973 to 6,002 s each on 16 vCPUs (Intel Xeon).", "r²SCAN relaxations of forms, paths and saddles in the DFT code, 17 runs (283 atoms): 18 to 229 s each on one H100.", "force constants on the learned potential PET-MAD, from which DFT's optimiser starts, 12 runs (283 atoms): 71 to 452 s each on 8 vCPUs (AMD EPYC, Intel Xeon).", "search for forms and paths on the learned potential PET-MAD, 18 runs (127 to 283 atoms): 4 to 912 s each on 8 vCPUs (AMD EPYC, Intel Xeon).", "r²SCAN single point, with a search for lower electronic states, in the DFT code, 13 runs (127 to 432 atoms): 32 to 202 s each on one H100.", "PBEsol stresses of the perfect crystal, for its lattice, in the DFT code (2 atoms): 5 s on 16 vCPUs (AMD EPYC).", "PBEsol single point, with a search for lower electronic states, in the DFT code, 4 runs (127 to 283 atoms): 23 to 58 s each on one H100.", "RPBE stresses of the perfect crystal, for its lattice, in the DFT code (2 atoms): 5 s on 16 vCPUs (AMD EPYC).", "RPBE single point, with a search for lower electronic states, in the DFT code, 5 runs (127 to 284 atoms): 25 to 59 s each on one H100.", "PBEsol single point, with a search for lower electronic states, in the DFT code, 2 runs (128 to 284 atoms): 22 to 133 s each on one H200.", "r²SCAN relaxations of forms, paths and saddles in the DFT code, 9 runs (127 atoms): 105 to 1,418 s each on 8 vCPUs (AMD EPYC, Intel Xeon).", "r²SCAN single point, with a search for lower electronic states, in the DFT code (128 atoms): 307 s on 16 vCPUs (AMD EPYC).", "RPBE single point, with a search for lower electronic states, in the DFT code (128 atoms): 21 s on one H200.", "r²SCAN relaxation (127 atoms): 116 s on 8 vCPUs (AMD EPYC).", "r²SCAN single point, with a search for lower electronic states, in the DFT code (128 atoms): 28 s on one H200.", "r²SCAN relaxation (431 atoms): 17 s on one H100."]}